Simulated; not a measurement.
{"formula": "ZrS3", "space_group": "Pmmn", "property": "the optical frequencies, with the atoms that move in each", "method": {"name": "lattice dynamics at Γ, starting from the crystal as relaxed in revPBE", "program": "our DFT code", "run_in": "revPBE", "as_run": ["Our DFT code calculated the vibrations at Γ by perturbation theory in revPBE, for the relaxed crystal."], "in_general": "The harmonic frequencies at the zone centre of the primitive cell are calculated in the ground state's own method and magnetic order, for a metal or an insulator. They leave out the longitudinal shift, anharmonicity and the rest of the zone, so they can't show that a crystal is stable. Against 15 or more crystals' measurements, r²SCAN's and HSE06's highest frequency was typically 2 or 3% off, more if soft. Our DFT code gives the force constants, or VASP the forces on displaced atoms, from which our own scripts take them. The scripts impose the crystal's symmetry and the acoustic sum rule, and find the modes."}, "notes": ["Our DFT code calculated the vibrations at Γ by perturbation theory in revPBE, for the relaxed crystal."], "caution": "Some of these results are doubtful; see the notes after them.", "values": {"lowest_optical_vibration_at_Γ_in_cm⁻¹": 65, "highest_vibration_at_Γ_without_the_longitudinal_shift_in_cm⁻¹": 524}, "structure": {"origin_choice": 2, "cell": {"a": 3.671, "b": 5.268, "c": 11.462}, "sites": [["Zr", "2a", 0.25, 0.25, 0.1208], ["S", "2b", 0.25, 0.75, 0.0424], ["S", "4e", 0.25, 0.5523, 0.7412]], "relaxed_in": "revPBE", "starting_structure": "a calculated one from the Materials Project"}, "notes_on_the_results": {"notes": ["Optical vibrations at Γ in cm⁻¹, each with the element that has the largest share of its kinetic energy: 65 (79% S), 85 (91% S), 86 (53% Zr), 101 (51% S), 123 (100% S), 128 (52% S), 128 (100% S), 204 (99% S), 208 (98% S), 213 (73% S), 218 (80% S), 222 (50% S), 258 (77% S), 264 (80% S), 265 (70% S), 274 (60% S), 280 (93% S), 299 (79% S), 335 (70% S), 523 (99% S), 524 (99% S). In a polar crystal these are the transverse frequencies.", "Each element's frequency in cm⁻¹, if one of its atoms moved in every primitive cell, all in step, with the other atoms held, as a root mean square over sites and directions: Zr 187 and S 259. That leaves out the forces between an atom and its own copies, the nearest 3.7 Å away, so an atom that moved alone could be far faster. The root mean square of all the frequencies at Γ, with the three acoustic ones as zero, is 243 cm⁻¹."], "on_the_method": {"caveats": ["Its layers, chains or molecules are all but unbound in this functional, so its volume probably depends on where the relaxation stopped."]}}, "run_times": {"this_calculation": ["Our DFT code, revPBE DFPT Γ-point phonons with their ground state (8 atoms, 96 k-points): 9 s on 16 vCPUs (AMD EPYC)."]}}